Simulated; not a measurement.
{"material": "amorphous C₅₅Si₄₅ at 2.660 g/cm³", "nominal_atomic_percent": {"C": 55.0, "Si": 45.0}, "how_its_cells_were_made": "Learned potentials (NEPs) cooled 6 melts of about 100 atoms (starting temperature 3500 to 4100 K) at 8 to 31 K/ps, at the stated density. Of several coolings of each, the amorphous one of lowest energy was annealed by the learned potential PET-MAD. The amorphous ones were 5 from the NEP fitted to PBEsol. VASP, in r²SCAN+rVV10 without spin, then relaxed each glass's atoms at 0 K. Springs hindered gas molecules from forming while it was hot. The density is an input. So fast a quench leaves far more dangling bonds than a real film has, and the composition may really crystallise or unmix.", "remarks": ["Some of these results are doubtful; see the notes after them."], "cell": "Number 3 of 5. One cell's values scatter about the glass's.", "atoms_in_the_cell": {"C": 55, "Si": 45}, "structure": {"method": "A learned potential's quench, last relaxed in r²SCAN+rVV10 by our DFT code.", "cubic_cell_side_angstrom": 10.631, "positions_angstrom": {"C": [[2.37, 7.61, 7.09], [4.92, 7.4, 5.21], [7.33, 2.35, 10.24], [2.04, 5.1, 1.48], [8.16, 4.02, 2.55], [6.51, 9.1, 9.9], [5.2, 1.87, 5.56], [9.88, 4.27, 10.43], [5.6, 7.95, 2.26], [9.73, 9.73, 10.11], [1.81, 10.59, 9.08], [10.22, 7.19, 7.87], [6.45, 1.72, 2.69], [9.19, 7.03, 8.97], [1.82, 1.9, 3.74], [7.9, 4.16, 7.79], [9.7, 7.74, 1.62], [6.0, 6.66, 2.49], [4.44, 9.96, 7.4], [3.87, 10.26, 3.81], [7.3, 9.13, 5.92], [10.1, 7.57, 6.56], [2.86, 7.82, 2.69], [3.31, 2.62, 3.48], [1.52, 7.48, 3.51], [5.89, 4.4, 4.62], [9.27, 1.92, 4.55], [4.48, 0.58, 10.45], [0.53, 3.44, 6.61], [4.89, 6.33, 7.87], [9.18, 10.56, 0.94], [7.36, 5.82, 10.54], [7.84, 1.19, 9.18], [5.98, 7.15, 7.91], [9.38, 1.66, 8.79], [0.17, 4.59, 4.03], [9.5, 9.24, 3.99], [1.48, 7.67, 10.32], [3.89, 9.85, 0.51], [7.68, 10.43, 5.77], [4.39, 6.57, 0.08], [3.53, 2.49, 8.23], [4.65, 3.53, 8.74], [2.09, 5.02, 8.95], [0.1, 10.51, 6.62], [6.67, 1.25, 8.14], [9.62, 1.38, 1.37], [7.98, 6.13, 4.93], [2.05, 2.49, 0.53], [3.02, 4.69, 5.98], [8.4, 2.59, 5.71], [5.15, 3.83, 1.42], [1.32, 10.12, 1.74], [9.72, 6.33, 2.16], [1.4, 10.26, 6.23]], "Si": [[2.76, 6.76, 1.0], [4.06, 5.27, 9.16], [1.99, 9.49, 10.57], [7.52, 4.37, 5.87], [3.76, 6.45, 6.41], [1.0, 1.36, 1.83], [3.96, 1.17, 6.72], [5.46, 10.55, 8.89], [7.97, 10.21, 10.15], [9.07, 5.3, 3.64], [3.25, 3.54, 1.79], [6.16, 6.21, 4.32], [10.55, 0.15, 8.64], [0.38, 8.8, 2.82], [0.36, 2.81, 4.64], [9.38, 2.94, 7.32], [5.13, 8.41, 0.43], [6.9, 1.41, 6.27], [7.25, 7.38, 9.31], [8.67, 7.88, 5.39], [10.17, 7.95, 10.45], [0.82, 5.75, 2.74], [6.33, 3.63, 2.92], [8.63, 5.19, 9.21], [2.93, 1.47, 9.72], [2.45, 0.47, 4.9], [5.67, 8.52, 6.58], [1.14, 7.3, 5.66], [4.9, 1.24, 3.77], [4.4, 8.38, 3.7], [5.75, 5.57, 0.89], [3.05, 9.74, 2.2], [8.45, 2.11, 2.79], [1.24, 4.23, 10.57], [6.43, 3.07, 8.7], [4.25, 3.54, 5.02], [1.44, 6.81, 8.56], [5.84, 2.04, 0.8], [8.78, 9.22, 2.23], [9.43, 0.1, 5.18], [2.6, 9.51, 7.54], [1.12, 4.99, 5.6], [2.24, 3.74, 7.51], [8.76, 5.12, 1.1], [9.2, 2.53, 10.49]]}}, "density": {"method": "It's an input.", "g_per_cm3": 2.66}, "pressure": {"method": "The static pressure at that density, in r²SCAN+rVV10 by our DFT code.", "known_error": "It was within 1.5 GPa of VASP's in 19 films. It depends on the quench, and isn't a prediction of a deposited film's stress.", "caution": "Some of these results are doubtful; see the notes after them.", "gpa": -13.1, "notes_on_the_results": {"caution": ["At this density the quenched network is strongly stretched, so the values below aren't those of a film that is free of stress."]}}, "thermal_conductivity": {"method": "Calculated by the harmonic theory of Allen and Feldman, in r²SCAN+rVV10 without spin, by our plane-wave PAW DFT code. That relaxed the cell's atoms again at its volume, to 0.003 eV/Å, and found its force constants by perturbation theory, at 500 eV and the k-point (¼, ¼, ¼). They were interpolated to 4×4×4 wavevectors. The long-ranged forces of the Born charges are left out in this cell, where the filled and empty levels at that k-point, which may be a defect's, lie within 0.5 eV, and the levels there are smeared by 0.05 eV. A mode's diffusivity sums its couplings to the others by the heat flux, and we gave that sum's delta function a Gaussian's standard deviation of 1.7 meV, which is four spacings of the lower half of the modes. The modes have Bose–Einstein statistics, and the structure is frozen at every temperature. Anharmonicity, the long free paths of sound waves, any electrons' heat and a film's interfaces are left out.", "known_error": "It failed its check, and can read far too low. For 17 films of silicon nitride, silicon and carbon at room temperature, it gave a median 0.7 of the measured value, and 0.4 to 1.0 for eight in ten. It told them apart no better than one constant does. Hydrogenated silicon came out at a third of the measured value, and a bulk diamond-like carbon at under a tenth. Three carbon films read 0.8 to 1.5 at room temperature, and 0.4 to 0.9 at 100 K.", "cautions": ["Some of these results are doubtful; see the notes after them."], "at_300_k_w_per_m_k": 1.44, "along_x_y_and_z_at_300_k_w_per_m_k": [1.44, 1.43, 1.44], "by_temperature_w_per_m_k": {"100 K": 0.607, "150 K": 0.943, "200 K": 1.17, "250 K": 1.33, "300 K": 1.44, "400 K": 1.57, "500 K": 1.64, "600 K": 1.68}, "notes_on_the_results": {"cautions": ["In this cell, halving or doubling the Gaussian changes the value at 300 K by 20%.", "In this cell, halving or doubling the Gaussian changes the value at 100 K by 37%."]}}, "notes_on_the_results": {"remarks": ["1 of the 6 melts ended with crystallites or stacked layers, and is left out."]}, "run_times": ["r²SCAN+rVV10 relaxation, perturbation theory and Allen–Feldman sums in our DFT code (100 atoms): 535 s on 16 vCPUs (AMD EPYC)."]}